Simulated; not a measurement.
{"formula": "LuFe6Ge6", "space_group": "P6/mmm", "property": "electric field gradients and quadrupole couplings", "method": {"name": "r²SCAN", "program": "dft", "known_error": "In our tests on 74 crystals, none a known magnet or with a U, 83 quadrupole couplings lay typically 10% from the measured ones, but small ones can be far off, and in four salts with nearly degenerate d orbitals Fe's Mössbauer splittings were mostly 1.6 to 3 times too large."}, "notes": ["The gradients are for atoms at rest. Vzz is the tensor's principal value of largest size. A coupling is the size of eQVzz/h, for the isotope's tabulated quadrupole moment Q (Stone, IAEA, INDC(NDS)-0833, 2021). A site's number counts its element's sites in the structure's order.", "Spin–orbit coupling is left out, which can move the gradients at and beside Lu. In our tests it moved some heavy elements' by next to nothing, and Bi's in Bi₂Se₃ by over half.", "The gradients are those of the magnetic state, whose order, uneven filling of the orbitals or slight distortion can give a site a gradient or an asymmetry that the structure's symmetry forbids. Where it makes a site's atoms differ, the largest is given. An NQR line leaves out the hyperfine field of that order, which would split it.", "The remaining notes are on the crystal's structure and ground state.", "r²SCAN can give a metal moments that are too large, or that the real one lacks, and can choose the wrong order."], "caution": "Some of these results are doubtful; see the notes after them.", "values": {"sites": {"Lu": {"Vzz_1e21_V_per_m2": -2.05, "asymmetry": 0.0, "isotope": "175Lu", "quadrupole_coupling_size_MHz": 173, "highest_NQR_line_MHz": 37.1}, "Fe": {"Vzz_1e21_V_per_m2": -3.13, "asymmetry": 0.87}, "Ge1": {"Vzz_1e21_V_per_m2": -9.71, "asymmetry": 0.0, "Vzz_axis": "along c", "isotope": "73Ge", "quadrupole_coupling_size_MHz": 46.0, "highest_NQR_line_MHz": 7.67}, "Ge2": {"Vzz_1e21_V_per_m2": -15.3, "asymmetry": 0.0, "Vzz_axis": "along c", "isotope": "73Ge", "quadrupole_coupling_size_MHz": 72.4, "highest_NQR_line_MHz": 12.1}, "Ge3": {"Vzz_1e21_V_per_m2": -5.25, "asymmetry": 0.0, "Vzz_axis": "along c (along its bonds to Ge and Lu)", "isotope": "73Ge", "quadrupole_coupling_size_MHz": 24.9, "highest_NQR_line_MHz": 4.14}}}, "structure": {"cell": {"a": 5.096, "c": 8.133}, "sites": [["Lu", "1a", 0, 0, 0], ["Fe", "6i", 0.5, 0, 0.2497], ["Ge", "2c", "1/3", "2/3", 0], ["Ge", "2d", "1/3", "2/3", 0.5], ["Ge", "2e", 0, 0, 0.3444]], "relaxed_in": "r²SCAN", "starting_structure": "a calculated one from the Materials Project"}, "ground_state": {"method": "r²SCAN", "program": "dft", "energy_above_hull_meV_per_atom": 0, "magnetic_order": "antiferromagnetic"}, "notes_on_the_results": {"notes": ["By Löwdin's projections, Ge1's p orbital along the axis of Vzz holds 1.18 electrons, and the two across it 0.99 each on average; Ge2's p orbital along the axis of Vzz holds 1.18 electrons, and the two across it 0.87 each on average; Ge3's p orbital along the axis of Vzz holds 1.00 electrons, and the two across it 1.00 each on average. These counts move charge from anions to cations, so they compare only between sites with like neighbours, and to about 0.03 electron. In our tests such counts followed large changes of a gradient, but not always those of about 10%.", "At Lu and Fe, a coarser mesh of k-points may change the gradient by up to a quarter, or by 0.04 × 10²¹ V/m² where it is small.", "Where the asymmetry is near 1, Vzz's sign and axis say little."]}, "run_times": {"this_property": ["r²SCAN single point with electric field gradients, 2 runs (13 atoms, spin-polarised): 83 s (600 k-points) and 1.9 min (1,352 k-points) on 16 vCPUs (AMD EPYC).", "r²SCAN single point (13 atoms, 600 k-points, spin-polarised): 81 s on 16 vCPUs (AMD EPYC).", "Together these used 75 vCPU-minutes."]}}